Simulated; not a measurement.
{"formula": "Y2ScIn9", "space_group": "P4/mmm", "property": "Bader charges", "method": {"name": "r²SCAN, with Bader's analysis of the density", "program": "our DFT code", "known_error": "In our tests on over 100 crystals, our DFT code's and VASP's mean charges of an element differed by 0.01 e in the median, and by about 0.3 e at most, in perchlorates, where our DFT code's match a calculation with all the electrons."}, "notes": ["Sites are numbered by element in the order of the structure's list, and are given only where an element's atoms differ by 0.05 e or more.", "A Bader charge is not an oxidation state: in a salt it's usually smaller, and in an alloy it also counts how the atoms share the space.", "Our own script averages the atoms' charges, and gives any maximum of the density on a bond between two like atoms of a non-metal or metalloid to those atoms.", "Electrons between the atoms, as in an electride, count as an atom's unless the density has a maximum there."], "structure": {"cell": {"a": 4.577, "c": 13.725}, "sites": [["Y", "2g", 0, 0, 0.3298], ["Sc", "1a", 0, 0, 0], ["In", "1c", 0.5, 0.5, 0], ["In", "2e", 0, 0.5, 0.5], ["In", "2h", 0.5, 0.5, 0.3314], ["In", "4i", 0, 0.5, 0.1601]], "relaxed_in": "r²SCAN", "starting_structure": "a calculated one from the Alexandria database"}, "values": {"mean_charges_e": {"Y": 1.46, "Sc": 1.38, "In": -0.48}, "charges_of_unlike_sites_e": {"In1": -0.43, "In2": -0.48, "In3": -0.5, "In4": -0.48}, "mean_basin_volumes_Å3": {"Y": 17.2, "Sc": 13.4, "In": 26.6}}, "ground_state": {"method": "r²SCAN", "program": "our DFT code", "energy_above_hull_meV_per_atom": 2, "magnetic_order": "none"}, "run_times": {"this_property": ["Our DFT code, r²SCAN single point with Bader charges (12 atoms, 324 k-points): 30 s on 4 vCPUs (AMD EPYC)."]}}